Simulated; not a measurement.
{"formula": "Ba2MgZrS5", "space_group": "Cmc2_1", "property": "Bader charges", "method": {"name": "r²SCAN+rVV10, with Bader's analysis of the density", "program": "our DFT code", "known_error": "In our tests on over 100 crystals, our DFT code's and VASP's mean charges of an element differed by 0.01 e in the median, and by about 0.3 e at most, in perchlorates, where our DFT code's match a calculation with all the electrons."}, "notes": ["Sites are numbered by element in the order of the structure's list, and are given only where an element's atoms differ by 0.05 e or more.", "A Bader charge is not an oxidation state: in a salt it's usually smaller, and in an alloy it also counts how the atoms share the space.", "Our own script averages the atoms' charges, and gives any maximum of the density on a bond between two like atoms of a non-metal or metalloid to those atoms.", "The remaining notes are on the crystal's structure and ground state.", "The gap in r²SCAN+rVV10 is typically 20 to 30% too narrow, by our tests."], "structure": {"cell": {"a": 4.024, "b": 17.643, "c": 12.822}, "sites": [["Ba", "4a", 0, 0.1071, 0], ["Ba", "4a", 0, 0.1303, 0.378], ["Mg", "4a", 0, 0.4456, 0.2342], ["Zr", "4a", 0, 0.212, 0.6677], ["S", "4a", 0, 0.0644, 0.6317], ["S", "4a", 0, 0.283, 0.0366], ["S", "4a", 0, 0.3073, 0.3023], ["S", "4a", 0, 0.3515, 0.684], ["S", "4a", 0, 0.498, 0.9012]], "relaxed_in": "r²SCAN+rVV10", "starting_structure": "a calculated one from the Alexandria database"}, "values": {"mean_charges_e": {"Ba": 1.48, "Mg": 1.67, "Zr": 2.21, "S": -1.37}, "charges_of_unlike_sites_e": {"S1": -1.48, "S2": -1.26, "S3": -1.36, "S4": -1.28, "S5": -1.46}, "mean_basin_volumes_Å3": {"Ba": 25.8, "Mg": 6.2, "Zr": 13.0, "S": 31.4}}, "ground_state": {"method": "r²SCAN+rVV10", "program": "our DFT code", "energy_above_hull_meV_per_atom": 39, "magnetic_order": "none"}, "run_times": {"this_property": ["Our DFT code, r²SCAN+rVV10 single point with Bader charges (18 atoms, 120 k-points): 18 s on 16 vCPUs (AMD EPYC)."]}}